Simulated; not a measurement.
{"formula": "YMg2Pd9", "space_group": "P4/mmm", "property": "plasma frequency and Fermi velocity", "method": {"name": "r²SCAN", "program": "The DFT code and BoltzTraP2 26.3.1", "known_error": "In our tests on 28 metals, its plasma frequencies missed the measured ones by 13% in the median and were mostly too high, most of all in the magnets Fe and FeSn, at 1.7 and 2.6 times the measured."}, "notes": ["BoltzTraP2 interpolated the bands from 4760 irreducible k-points. The sums over the Fermi surface are at 300 K, without spin–orbit coupling. The plasma frequency is Drude's, unscreened. All electrons are taken to have one mean free path λ, which isn't calculated. Correlations that make electrons heavier are left out."], "values": {"plasma_frequency_eV": 4.33, "rms_fermi_velocity_1e5_m_per_s": 3.5, "resistivity_times_mean_free_path_1e-16_ohm_m2": 11.5, "lowest_plasma_frequency_eV": 4.0, "highest_plasma_frequency_eV": 4.48, "resistivity_times_mean_free_path_along_best_axis_1e-16_ohm_m2": 11.0, "resistivity_times_mean_free_path_along_worst_axis_1e-16_ohm_m2": 12.7}, "structure": {"cell": {"a": 4.023, "c": 11.781}, "sites": [["Y", "1a", 0, 0, 0], ["Mg", "2g", 0, 0, 0.3396], ["Pd", "1c", 0.5, 0.5, 0], ["Pd", "2e", 0, 0.5, 0.5], ["Pd", "2h", 0.5, 0.5, 0.3382], ["Pd", "4i", 0, 0.5, 0.1773]], "relaxed_in": "r²SCAN", "starting_structure": "a calculated one from the Alexandria database"}, "ground_state": {"method": "r²SCAN", "program": "dft", "energy_above_hull_meV_per_atom": 18, "magnetic_order": "none"}, "notes_on_the_results": {"notes": ["The plasma frequency is 4.48 eV in the ab plane and 4.00 along c, with a root mean square of 4.33. On their own k-mesh, these sums have 0.93 states per eV and atom at the Fermi level.", "The resistivity times λ is 11.0 × 10⁻¹⁶ Ω m² in the ab plane and 12.7 along c, with a harmonic mean of 11.5."]}, "run_times": {"this_property": ["r²SCAN single point with band energies (12 atoms, 256 k-points, bands at 50 k-points): 14 s on 4 vCPUs (AMD EPYC).", "r²SCAN single point with band energies, 17 runs (12 atoms, 256 k-points): from 13 s (bands at 115 k-points) to 58 s (bands at 320 k-points) on 16 vCPUs (AMD EPYC), summing to 7.7 min.", "BoltzTraP2, band interpolation and Boltzmann transport, 5 runs (12 atoms, 9 bands): from 7 s (50 irreducible k-points) to 31 s (1,734 irreducible k-points) on 4 vCPUs (AMD EPYC), summing to 70 s.", "BoltzTraP2, band interpolation and Boltzmann transport (12 atoms, 9 bands, 4,760 irreducible k-points): 3.1 min on 32 vCPUs (AMD EPYC).", "Together these used 3.8 vCPU-hours."]}}